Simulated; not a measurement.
{"material": "amorphous Si₅₆Mg₄₄ oxide", "nominal_atomic_percent": {"Mg": 17.19, "O": 60.94, "Si": 21.88}, "how_its_cells_were_made": "The learned potential PET-MAD-S 1.6 cooled 6 melts of about 100 atoms (starting temperature 3500 to 4200 K) at 77 to 93 K/ps, with its pressure corrected to DFT's, to 45% of their starting temperature, and then to 300 K in a few ps. VASP, in r²SCAN+rVV10 without spin, then relaxed each glass's atoms and volume at 0 K. Springs kept the hot anions from pairing. So fast a quench leaves more disorder than a real glass has, and the composition may really crystallise or unmix.", "cell": "Number 6 of 6. One cell's values scatter about the glass's.", "atoms_in_the_cell": {"Mg": 17, "O": 61, "Si": 22}, "structure": {"method": "A learned potential's quench, last relaxed in r²SCAN+rVV10 by our DFT code.", "cubic_cell_side_angstrom": 10.862, "positions_angstrom": {"Mg": [[7.52, 5.4, 3.6], [5.44, 10.13, 7.55], [1.68, 9.83, 3.11], [2.08, 2.15, 8.56], [2.3, 2.8, 1.51], [7.23, 4.12, 0.64], [7.8, 2.13, 7.96], [10.01, 9.65, 1.99], [5.48, 1.56, 1.76], [7.0, 2.66, 4.54], [0.81, 10.15, 5.94], [2.24, 9.83, 8.45], [10.48, 3.16, 9.89], [3.82, 0.15, 4.61], [6.83, 9.7, 10.77], [9.87, 3.42, 2.44], [6.27, 6.97, 0.71]], "O": [[5.03, 2.85, 5.18], [6.96, 0.67, 0.64], [1.43, 8.01, 9.71], [3.38, 6.92, 5.76], [7.9, 5.82, 1.61], [4.65, 4.5, 9.2], [0.35, 0.05, 4.13], [6.32, 0.97, 3.49], [4.28, 0.23, 0.83], [0.83, 3.72, 8.45], [3.05, 0.51, 9.3], [0.69, 2.48, 2.72], [1.64, 6.74, 1.28], [8.9, 9.4, 0.37], [9.66, 1.82, 8.56], [6.87, 6.79, 4.66], [2.42, 1.49, 4.47], [9.83, 6.96, 0.14], [4.68, 0.6, 6.32], [5.8, 2.57, 7.68], [5.5, 5.18, 0.64], [2.93, 4.19, 0.4], [10.72, 2.41, 5.18], [7.28, 0.19, 7.62], [2.57, 9.46, 5.21], [0.29, 8.36, 2.88], [3.28, 2.78, 7.27], [8.67, 0.19, 2.56], [7.62, 8.85, 6.24], [10.06, 4.58, 6.5], [7.12, 9.22, 3.68], [3.67, 9.9, 2.94], [4.95, 2.1, 10.2], [7.35, 7.77, 10.14], [1.56, 6.35, 3.96], [1.11, 0.67, 7.45], [3.79, 8.98, 7.54], [0.38, 6.23, 8.06], [1.16, 2.01, 10.68], [1.75, 4.93, 6.17], [9.69, 1.33, 0.44], [9.68, 4.28, 0.49], [8.9, 4.0, 4.09], [3.62, 6.61, 10.4], [9.76, 10.43, 7.06], [8.17, 2.77, 6.14], [5.17, 8.82, 5.41], [4.08, 2.69, 2.56], [0.96, 8.75, 7.34], [2.98, 8.88, 0.64], [9.71, 8.22, 8.85], [7.15, 3.38, 9.64], [8.22, 0.25, 5.11], [5.56, 8.76, 1.22], [5.47, 10.34, 9.49], [10.39, 5.79, 2.45], [0.77, 10.59, 1.35], [3.55, 4.79, 4.18], [0.13, 10.66, 9.6], [8.0, 2.69, 1.84], [6.12, 4.09, 3.4]], "Si": [[0.78, 6.85, 2.66], [0.6, 4.82, 7.31], [9.46, 5.76, 1.1], [0.87, 1.63, 4.13], [6.67, 8.3, 4.99], [4.55, 2.18, 6.61], [9.5, 3.43, 5.52], [4.19, 9.56, 1.47], [10.53, 0.52, 8.17], [8.3, 1.22, 1.27], [8.21, 10.34, 6.55], [2.57, 5.73, 5.05], [3.63, 8.5, 6.01], [0.33, 0.65, 0.14], [2.38, 7.5, 0.06], [4.1, 5.05, 10.66], [5.61, 3.21, 9.17], [0.36, 7.77, 8.44], [8.93, 8.11, 10.26], [4.6, 3.64, 3.77], [4.43, 0.55, 10.07], [7.5, 10.77, 3.7]]}}, "density": {"method": "The volume that VASP's r²SCAN+rVV10 gave after the learned potential's quench.", "known_error": "It was 4% from the measured density (root mean square) in 45 oxide glasses and dense films.", "g_per_cm3": 2.6}, "thermal_conductivity": {"method": "Calculated by the harmonic theory of Allen and Feldman, in r²SCAN+rVV10 without spin, by our plane-wave PAW DFT code. That relaxed the cell's atoms again at its volume, to 0.003 eV/Å, and found its force constants by perturbation theory, at 500 eV and Γ. They were interpolated to 4×4×4 wavevectors, with the long-ranged forces of the Born charges. A mode's diffusivity sums its couplings to the others by the heat flux, and we gave that sum's delta function a Gaussian's standard deviation of 1.4 meV, which is four spacings of the lower half of the modes. The modes have Bose–Einstein statistics, and the structure is frozen at every temperature. Anharmonicity, the long free paths of sound waves, any electrons' heat and a film's interfaces are left out.", "known_error": "It usually reads low, and it failed its check on films. For about 55 bulk oxide glasses at room temperature, it gave a median 0.8 of the measured value, and 0.65 to 1.1 for eight in ten. About a quarter of those were measured as diffusivities, which we multiplied by our own heat capacities. For 19 oxide and nitride films the median was 0.8 too, but that range was 0.5 to 1.6, and it predicted the changes between one laboratory's films no better than assuming none. In–Zn and In–Ga–Zn oxides read 0.45 to 0.75, and no oxide of Hf or Zr could be checked. Other temperatures are nearly unchecked, and the cold values can be much lower still, as Si₃N₄'s was at 100 K.", "at_300_k_w_per_m_k": 1.07, "along_x_y_and_z_at_300_k_w_per_m_k": [1.09, 1.09, 1.04], "by_temperature_w_per_m_k": {"100 K": 0.516, "150 K": 0.739, "200 K": 0.892, "250 K": 0.997, "300 K": 1.07, "400 K": 1.17, "500 K": 1.23, "600 K": 1.27}}, "dielectric_response": {"method": "Perturbation theory in r²SCAN+rVV10 by our DFT code, on a shifted 2×2×2 mesh, with the ions' part from the harmonic modes at Γ. One soft mode can dominate that part in a cell.", "known_error": "These weren't themselves checked against measurements. In 356 oxide cells both constants were a median 2% above those of a method in VASP, whose static constant erred by about 25% against measured oxides. That one was 1.6 to 1.8 times too high for five of nine films with much La or Zr, and only 0.4 to 0.6 of the four highest measured constants, those of Nb₂O₅, SrTa₂O₆, LaLuO₃ and a bismuth borate.", "electronic_dielectric_constant": 2.43, "static_dielectric_constant": 6.79, "mean_born_charges_e": {"Mg": 2.01, "O": -1.68, "Si": 3.1}}, "run_times": ["r²SCAN+rVV10 relaxation, perturbation theory with a field and Allen–Feldman sums in our DFT code (100 atoms): 398 s on 16 vCPUs (AMD EPYC)."]}